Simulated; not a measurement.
{"material": "Hf0.5Zr0.5O2 with Gd on 3.12% of the cation sites, Sc on 3.12% of the cation sites and compensating vacancies on 1.56% of the O sites, stress-free", "series": ["Hf0.5Zr0.5O2 with 1 X on cation sites, 1 Sc on cation sites and 1 anion vacancy, in a cell of 32 formula units, stress-free: the element X changes", "Fluorite oxides with 1 Gd on cation sites, 1 Sc on cation sites and 1 anion vacancy, in a cell of 32 formula units, stress-free: the host changes", "Hf0.5Zr0.5O2 with n Gd on cation sites, n Sc on cation sites and n anion vacancies, in a cell of 32 formula units, stress-free: the number n changes"], "method": "Plane-wave PAW DFT in our DFT code, with static nuclei, in a neutral periodic cell of 32 formula units, Hf15Zr15GdScO63. Structures were searched with the learned potential PET-MAD, which also proposed the steps, and relaxed on r²SCAN+rVV10's forces at the k-point (¼, ¼, ¼). Values in r²SCAN, PBEsol and LDA are each relaxed again in that functional, on its own lattice, and HSE06's are single points on the r²SCAN+rVV10 structures. Energies, gaps and charges are taken on four k-points that include Γ, after a search for lower electronic states, which also tries spin in the main method, and in the others if the gap is narrow. A gap is between the last filled and the first empty level there, a defect's included. The smooth cutoff is centred at 570 eV, or 510 eV in HSE06. The cell's edges are free and its angles held, but for the monoclinic phase's own. The polar phase's long axis is a, its polar and spacer layers alternate along b, and its polar axis is c. Space groups are those of the pure oxides. Each phase was tested for a plateau by relaxing its atoms further, towards 0.001 eV/Å, and then its cell if they moved, and any fall of over 0.5 meV per formula unit was kept. The cations are in one fixed quasi-random arrangement. The 4f shell of Gd is held in the core. Coordinations are Hoppe's effective ones, with their weighted bond lengths. PET-MAD tried each compensating vacancy or guest anion on each site in turn, separately in each stress-free phase. The search for the tetragonal phase leans against forms in which Hf and Zr lose their eighth bond, and of two searches for a sevenfold phase, one that keeps it whole is preferred to one that half collapses. Two cells' levels are lined up by the mean electrostatic potential at their O atoms. There is no vibrational, surface or interface energy.", "known_errors": ["The checks against measurements give mean differences, for r²SCAN+rVV10 unless another method is named. Our marks were set beforehand. A value's is in brackets, and changes between compositions or stresses have to be within 50% of their size, with 80% going the right way.", "The polar phase's lattice constants, against measured ones of HfO2 with Ce, Y or Zr and of ZrO2: 0.6% off on 16 values (mark 1%). This met our marks.", "The HSE06 gap, against a film of Hf0.5Zr0.5O2: 6% too high on 1 value (mark 10%). This met our marks.", "The tetragonal phase's energy over the monoclinic's at 0 K, against the heats of that change in hot HfO2 and ZrO2: 28% too high on 2 values (mark 30%); the change is 98% off. This missed our marks.", "Whether the dopants with which one lab found a high remanent polarisation (Y, La, Sr, Ba, Nd, Sm and Er) favour polar over monoclinic HfO2, at 6.25%, more than those with a low one (Al, Ga, In, Mg, Co and Ni): 42 of 42 pairs go the right way. This met our marks. The order within either group wasn't tested.", "Which way HfO2's phases move with more Y, Sr, Ba, Mg or Ce, against experiment: 5 of 6 go the right way. This met our marks. The wrong one is Mg's.", "Other dopants weren't checked, nor the effects of vacancies or strain.", "VASP's r²SCAN+rVV10 differs by 6% on 23 energies (of 36 meV per formula unit on average).", "In undoped crystals, on 33 energies (of 47 meV per formula unit on average), the differences from the RPA are 6% for r²SCAN+rVV10, 33% for r²SCAN, 13% for PBEsol, 35% for LDA and 50% for HSE06.", "A doped cell's stress-free phases are searched twice, the second time harder. So a lower form may remain.", "Another quasi-random arrangement of the dopants changed 84 energies between phases by 24% on average, and 28 meV per formula unit at most."], "energy_over_the_polar_phase_meV_per_formula_unit": {"monoclinic (P2₁/c)": {"r²SCAN+rVV10": -32.2, "r²SCAN": -48.6, "PBEsol": -50.5, "LDA": -37.8, "HSE06": -59.7, "methods_agree_on_the_sign": "yes"}, "antipolar orthorhombic (Pbca)": {"r²SCAN+rVV10": -14.2, "r²SCAN": -11.0, "PBEsol": -11.5, "LDA": -13.1, "HSE06": -8.3, "methods_agree_on_the_sign": "yes"}, "tetragonal (P4₂/nmc)": {"r²SCAN+rVV10": 22.7, "r²SCAN": 21.8, "PBEsol": 20.1, "LDA": 6.5, "HSE06": 23.4, "methods_agree_on_the_sign": "yes"}}, "lowest_of_these": {"r²SCAN+rVV10": "monoclinic", "r²SCAN": "monoclinic", "PBEsol": "monoclinic", "LDA": "monoclinic", "HSE06": "monoclinic"}, "r²SCAN+rVV10_over_the_polar_phase_in_two_other_quasi_random_arrangements_searched_once_meV_per_formula_unit": [{"monoclinic": -30.1, "antipolar": -16.1, "tetragonal": 28.2, "Pbcn": 106.1}, {"monoclinic": -34.8, "antipolar": -15.6, "tetragonal": 16.8}], "changes": {"from": "Hf0.5Zr0.5O2, stress-free", "the monoclinic (P2₁/c) phase's energy over the polar phase's, in meV per formula unit": {"r²SCAN+rVV10": 6.7, "r²SCAN": 7.1, "PBEsol": 5.9, "LDA": 6.4, "HSE06": 5.9, "methods_agree_on_the_sign": "yes"}, "the antipolar orthorhombic (Pbca) phase's energy over the polar phase's, in meV per formula unit": {"r²SCAN+rVV10": 2.6, "r²SCAN": 2.0, "PBEsol": 2.5, "LDA": 2.8, "HSE06": 2.2, "methods_agree_on_the_sign": "too close to tell"}, "the tetragonal (P4₂/nmc) phase's energy over the polar phase's, in meV per formula unit": {"r²SCAN+rVV10": -31.2, "r²SCAN": -34.6, "PBEsol": -30.4, "LDA": -32.7, "HSE06": -30.8, "methods_agree_on_the_sign": "yes"}, "the polar phase's gap, in eV": {"r²SCAN+rVV10": -0.84, "r²SCAN": -0.78, "PBEsol": -0.69, "LDA": -0.75, "HSE06": -0.89, "methods_agree_on_the_sign": "yes"}, "the polar phase's last filled and first empty levels, in eV": {"HSE06": [0.03, -0.86]}}, "phases": {"polar orthorhombic (Pca2₁)": {"search": "PET-MAD relaxed 91 starts, of which 91 kept this phase, and r²SCAN+rVV10 refined 18.", "r²SCAN+rVV10": {"a_b_c_A": [5.252, 5.047, 5.083], "volume_per_cation_site_A3": 33.68, "by_element": {"Gd": {"coordination": 6.2, "bond_A": 2.291, "bader_charge_e": 2.18}, "Hf": {"coordination": 6.7, "bond_A": 2.129, "bader_charge_e": 2.73}, "Zr": {"coordination": 6.6, "bond_A": 2.143, "bader_charge_e": 2.69}, "Sc": {"coordination": 6.7, "bond_A": 2.168, "bader_charge_e": 2.14}, "O": {"coordination": 3.4, "bond_A": 2.138, "bader_charge_e": -1.36}}, "mean_anion_shifts_from_fluorite_A": {"tetragonal_along_a": 0.34, "polar_along_c": 0.27, "antipolar_along_c": 0.268}, "rms_shift_from_the_pure_phase_A": 0.09}, "r²SCAN": {"a_b_c_A": [5.267, 5.059, 5.098]}, "PBEsol": {"a_b_c_A": [5.243, 5.041, 5.076]}, "LDA": {"a_b_c_A": [5.197, 5.004, 5.034]}, "gap_eV": {"r²SCAN+rVV10": 3.74, "r²SCAN": 3.8, "PBEsol": 3.34, "LDA": 3.3, "HSE06": 4.83}, "lowest_sites_found": [{"what": "anion vacancy", "bonded_sites": ["Gd", "Hf", "Zr"], "nearest_dopant_A": 2.0}]}, "monoclinic (P2₁/c)": {"search": "PET-MAD relaxed 91 starts, of which 91 kept this phase, and r²SCAN+rVV10 refined 18.", "r²SCAN+rVV10": {"a_b_c_A": [5.275, 5.126, 5.217], "angles_deg": [90.0, 90.0, 99.1], "volume_per_cation_site_A3": 34.82, "by_element": {"Gd": {"coordination": 6.7, "bond_A": 2.279, "bader_charge_e": 2.2}, "Hf": {"coordination": 6.7, "bond_A": 2.127, "bader_charge_e": 2.72}, "Zr": {"coordination": 6.6, "bond_A": 2.138, "bader_charge_e": 2.68}, "Sc": {"coordination": 5.9, "bond_A": 2.112, "bader_charge_e": 2.09}, "O": {"coordination": 3.4, "bond_A": 2.135, "bader_charge_e": -1.35}}}, "r²SCAN": {"a_b_c_A": [5.31, 5.15, 5.216], "angles_deg": [90.0, 90.0, 99.4]}, "PBEsol": {"a_b_c_A": [5.283, 5.128, 5.204], "angles_deg": [90.0, 90.0, 99.5]}, "LDA": {"a_b_c_A": [5.228, 5.083, 5.169], "angles_deg": [90.0, 90.0, 99.4]}, "gap_eV": {"r²SCAN+rVV10": 4.02, "r²SCAN": 4.06, "PBEsol": 3.59, "LDA": 3.56, "HSE06": 5.17}, "last_filled_and_first_empty_levels'_shifts_from_the_polar_phase_eV": {"HSE06": [-0.03, 0.31]}, "lowest_sites_found": [{"what": "anion vacancy", "bonded_sites": ["Hf", "Sc", "Zr"], "nearest_dopant_A": 2.1}]}, "antipolar orthorhombic (Pbca)": {"search": "PET-MAD relaxed 91 starts, of which 91 kept this phase, and r²SCAN+rVV10 refined 18.", "r²SCAN+rVV10": {"a_b_c_A": [5.246, 5.018, 5.086], "volume_per_cation_site_A3": 33.47, "by_element": {"Gd": {"coordination": 6.0, "bond_A": 2.284, "bader_charge_e": 2.18}, "Hf": {"coordination": 6.7, "bond_A": 2.128, "bader_charge_e": 2.72}, "Zr": {"coordination": 6.8, "bond_A": 2.148, "bader_charge_e": 2.69}, "Sc": {"coordination": 6.7, "bond_A": 2.169, "bader_charge_e": 2.14}, "O": {"coordination": 3.4, "bond_A": 2.14, "bader_charge_e": -1.36}}}, "r²SCAN": {"a_b_c_A": [5.255, 5.033, 5.101]}, "PBEsol": {"a_b_c_A": [5.238, 5.014, 5.08]}, "LDA": {"a_b_c_A": [5.197, 4.974, 5.036]}, "gap_eV": {"r²SCAN+rVV10": 3.96, "r²SCAN": 4.05, "PBEsol": 3.52, "LDA": 3.48, "HSE06": 5.05}, "last_filled_and_first_empty_levels'_shifts_from_the_polar_phase_eV": {"HSE06": [-0.09, 0.13]}, "lowest_sites_found": [{"what": "anion vacancy", "bonded_sites": ["Gd", "Hf", "Hf"], "nearest_dopant_A": 2.0}]}, "tetragonal (P4₂/nmc)": {"search": "PET-MAD relaxed 91 starts, of which 91 kept this phase, and r²SCAN+rVV10 refined 18.", "r²SCAN+rVV10": {"a_b_c_A": [5.176, 5.074, 5.077], "volume_per_cation_site_A3": 33.34, "by_element": {"Gd": {"coordination": 7.8, "bond_A": 2.344, "bader_charge_e": 2.22}, "Hf": {"coordination": 6.6, "bond_A": 2.14, "bader_charge_e": 2.74}, "Zr": {"coordination": 6.8, "bond_A": 2.156, "bader_charge_e": 2.7}, "Sc": {"coordination": 6.0, "bond_A": 2.139, "bader_charge_e": 2.12}, "O": {"coordination": 3.4, "bond_A": 2.152, "bader_charge_e": -1.36}}, "rms_shift_from_the_pure_phase_A": 0.11, "share_of_Hf_and_Zr_with_eight_bonds_of_those_that_vacancies_allow": 0.99}, "r²SCAN": {"a_b_c_A": [5.225, 5.117, 5.094]}, "PBEsol": {"a_b_c_A": [5.161, 5.067, 5.069]}, "LDA": {"a_b_c_A": [5.097, 5.026, 5.029]}, "gap_eV": {"r²SCAN+rVV10": 4.55, "r²SCAN": 4.53, "PBEsol": 4.07, "LDA": 4.05, "HSE06": 5.7}, "last_filled_and_first_empty_levels'_shifts_from_the_polar_phase_eV": {"HSE06": [-0.11, 0.76]}, "lowest_sites_found": [{"what": "anion vacancy", "bonded_sites": ["Hf", "Sc", "Zr", "Zr"], "nearest_dopant_A": 2.1}]}, "non-polar orthorhombic (Pbcn)": {"search": "PET-MAD relaxed 91 starts, of which 91 kept this phase, and r²SCAN+rVV10 refined 18.", "not_found": "In r²SCAN+rVV10 it relaxed to a structure nearer to the polar phase. It ended 0.09 Å rms from the pure polar phase, with 0 atoms over 0.7 Å from its sites, and 6% of the way to the antipolar phase. That end lies at +0.0 meV per formula unit from the polar phase."}}, "r²SCAN+rVV10_structure_of_the_polar_phase": {"cell_A": [[10.504, 0.0, 0.0], [0.0, 10.094, 0.0], [0.0, 0.0, 10.166]], "fractional_positions": {"Gd": "0.0110 0.0058 0.0077", "Hf": "0.0169 0.0101 0.4987; 0.9848 0.2421 0.7499; 0.0205 0.5063 0.4952; 0.9875 0.7381 0.2525; 0.2661 0.2424 0.5001; 0.2699 0.7407 0.4967; 0.4811 0.2442 0.2500; 0.4839 0.2409 0.7492; 0.5106 0.5058 0.0020; 0.5159 0.5091 0.5002; 0.4819 0.7389 0.2507; 0.7354 0.0116 0.7459; 0.7651 0.2448 0.9997; 0.7668 0.2416 0.4998; 0.7475 0.7373 0.0102", "Zr": "0.9875 0.2464 0.2513; 0.0160 0.5123 0.0034; 0.9906 0.7332 0.7317; 0.2367 0.0080 0.2538; 0.2338 0.0095 0.7495; 0.2651 0.2431 0.0010; 0.2347 0.5061 0.7496; 0.2669 0.7393 0.0006; 0.5170 0.0098 0.9993; 0.5168 0.0111 0.4978; 0.4842 0.7426 0.7488; 0.7372 0.0132 0.2462; 0.7343 0.5058 0.2538; 0.7339 0.5077 0.7528; 0.7649 0.7435 0.5008", "Sc": "0.2357 0.5084 0.2511", "O": "0.1359 0.1446 0.1287; 0.1176 0.1461 0.3777; 0.1329 0.1448 0.6240; 0.1199 0.1528 0.8723; 0.0659 0.4134 0.1778; 0.1823 0.4081 0.4322; 0.0658 0.4107 0.6779; 0.1839 0.4140 0.9316; 0.1288 0.6521 0.1226; 0.1192 0.6464 0.3751; 0.1357 0.6435 0.6200; 0.1118 0.6449 0.8707; 0.0739 0.9077 0.2011; 0.1869 0.9132 0.4411; 0.0617 0.9126 0.6846; 0.1809 0.8995 0.9223; 0.3873 0.1041 0.1257; 0.3682 0.1091 0.3765; 0.3849 0.1065 0.6252; 0.3671 0.1051 0.8754; 0.3187 0.3395 0.1792; 0.4342 0.3408 0.4321; 0.3168 0.3387 0.6804; 0.4342 0.3400 0.9268; 0.3852 0.6074 0.1240; 0.3703 0.6064 0.3751; 0.3843 0.6057 0.6240; 0.3647 0.6054 0.8746; 0.3224 0.8423 0.1786; 0.4339 0.8433 0.4259; 0.3172 0.8397 0.6778; 0.4376 0.8415 0.9283; 0.6330 0.1463 0.1236; 0.6189 0.1462 0.3727; 0.6338 0.1470 0.6237; 0.6162 0.1445 0.8737; 0.5662 0.4090 0.1799; 0.6826 0.4101 0.4328; 0.5669 0.4113 0.6828; 0.6842 0.4154 0.9335; 0.6292 0.6413 0.1310; 0.6162 0.6463 0.3786; 0.6354 0.6439 0.6287; 0.6102 0.6426 0.8799; 0.5790 0.9010 0.1719; 0.6855 0.9102 0.4246; 0.5700 0.9103 0.6768; 0.6984 0.9094 0.9237; 0.8775 0.1211 0.1306; 0.8686 0.1054 0.3773; 0.8844 0.1073 0.6241; 0.8616 0.1134 0.8713; 0.8172 0.3468 0.1765; 0.9303 0.3428 0.4286; 0.8149 0.3408 0.6787; 0.9285 0.3514 0.9222; 0.8773 0.6093 0.1255; 0.8680 0.6080 0.3753; 0.8847 0.6006 0.6231; 0.8666 0.6453 0.8776; 0.8376 0.8556 0.1508; 0.9340 0.8400 0.4308; 0.8214 0.8427 0.6805"}}, "notes_on_the_results": {"doubts": ["Of the Hf and Zr that could have eight bonds in the tetragonal cell, fewer keep them in r²SCAN (53%) than in r²SCAN+rVV10 (99%). So that cell has distorted there, and part of the difference between the functionals is one of structure."]}, "run_times": ["one phase's search with PET-MAD, and its r²SCAN+rVV10 relaxations in our DFT code, 20 runs (95 atoms): 723 to 3,213 s each on 8 vCPUs (AMD EPYC, Intel Xeon).", "tighter r²SCAN+rVV10 relaxations of the phases in our DFT code, 13 runs (95 atoms): 57 to 279 s each on 8 vCPUs (AMD EPYC, Intel Xeon).", "r²SCAN+rVV10 single points in our DFT code, with a search for lower electronic states and Bader charges (95 atoms): 2,836 s on 8 vCPUs (Intel Xeon).", "the phases, bands and saddle relaxed again in r²SCAN, in our DFT code, with steps from PET-MAD (95 atoms): 3,833 s on 8 vCPUs (Intel Xeon).", "tighter r²SCAN relaxations of the phases in our DFT code (95 atoms): 408 s on 8 vCPUs (Intel Xeon).", "r²SCAN single points in our DFT code, with a search for lower electronic states (95 atoms): 993 s on 8 vCPUs (Intel Xeon).", "the phases, bands and saddle relaxed again in PBEsol, in our DFT code, with steps from PET-MAD (95 atoms): 1,931 s on 8 vCPUs (Intel Xeon).", "tighter PBEsol relaxations of the phases in our DFT code (95 atoms): 360 s on 8 vCPUs (AMD EPYC).", "PBEsol single points in our DFT code, with a search for lower electronic states (95 atoms): 958 s on 8 vCPUs (Intel Xeon).", "the phases, bands and saddle relaxed again in LDA, in our DFT code, with steps from PET-MAD (95 atoms): 3,614 s on 8 vCPUs (Intel Xeon).", "tighter LDA relaxations of the phases in our DFT code (95 atoms): 420 s on 8 vCPUs (Intel Xeon).", "LDA single points in our DFT code, with a search for lower electronic states (95 atoms): 775 s on 8 vCPUs (Intel Xeon).", "HSE06 single points in our DFT code, with a search for lower electronic states (95 atoms): 3,902 s on 16 vCPUs (Intel Xeon).", "r²SCAN+rVV10 single points in our DFT code, with a search for lower electronic states, 3 runs (95 atoms): 134 to 263 s each on 8 vCPUs (AMD EPYC).", "HSE06 single points in our DFT code, with a search for lower electronic states (95 atoms): 89 s on one H100."]}